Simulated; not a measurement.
{"formula": "Zr5Ge3", "space_group": "P6_3/mcm", "property": "relaxed structure and ground state", "method": {"name": "r²SCAN+D4", "program": "dft", "in_general": "The crystal is relaxed with density functional theory in a plane-wave PAW code, using r²SCAN+D4, with spin. That is r²SCAN, a meta-GGA functional, with the D4 correction for dispersion forces. DFT starts from a learned potential's guess (PET-MAD or PET-OMat) where that lies near the starting structure, and from the starting structure too where the guess goes far. A few collinear magnetic orders are tried wherever a moment survives, and the relaxation keeps the starting symmetry unless such an order lowers it. All this is at 0 K, for perfectly ordered crystals, without zero-point energy, spin–orbit coupling or a Hubbard U. D4 adds an attraction between pairs of atoms, whose strength goes by their elements, their numbers of neighbours and their estimated charges, and a term for triples. For many elements the pairs' strength can change abruptly with the number of neighbours, which put steps of up to 40 meV per atom in the energies of their measured crystals as we scaled the cells. Such steps turned up with Be, Na, Mg, K, Ca, Cr, Mn, Fe, Co, Ni, Rb, Sr, Tc, Ru, Pd, In, Sn, Cs, Ba, Eu, Re, Os, Tl and Pb, though seldom with some of them. Smaller ones, of up to about 7 meV per atom, also turned up with some of the other elements, most often Mo and W."}, "structure": {"cell": {"a": 8.068, "c": 5.606}, "sites": [["Zr", "4d", "1/3", "2/3", 0], ["Zr", "6g", 0.2541, 0, 0.25], ["Ge", "6g", 0.6124, 0, 0.25]], "relaxed_in": "r²SCAN+D4", "starting_structure": "a calculated one from the Materials Project", "before_relaxation": {"space_group": "P6_3/mcm", "cell": {"a": 8.077, "c": 5.62}, "sites": [["Zr", "4d", "1/3", "2/3", 0], ["Zr", "6g", 0.2541, 0, 0.25], ["Ge", "6g", 0.6119, 0, 0.25]]}}, "values": {"volume_Å3_per_atom": 19.75, "density_g_per_cm3": 7.08, "formation_energy_eV_per_atom": -0.883, "band_gap_eV": 0.0, "magnetic_order": "none"}, "notes_on_the_results": {"notes": ["Relaxed Zr₅Ge₃: space group P6_3/mcm, 16 atoms in the primitive cell, 19.75 Å³ per atom, 7.08 g/cm³", "Neighbours: Zr1 has 8 Zr (2 at 2.80 and 6 at 3.36 Å) and 6 Ge at 2.87 Å. Zr2 has 5 Ge (2 at 2.75, 1 at 2.89 and 2 at 3.00 Å) and 10 Zr (4 at 3.36, 4 at 3.47 and 2 at 3.55 Å). Ge has 9 Zr at 2.75 to 3.00 Å. The shortest Ge–Ge distance is 3.34 Å.", "Formation energy: −0.883 eV per atom, from ω-Zr (space group P6/mmm; r²SCAN+D4 puts this form 13 meV per atom lower than hcp Zr) and Ge (space group Fd-3m).", "Magnetism: no moments. No lower state came from starting with parallel spins.", "Band gap (r²SCAN+D4): none, so it is a metal. The density of states at the Fermi level, averaged over about 0.1 eV, is 0.41 per eV per atom."]}, "run_times": {"this_calculation": ["r²SCAN+D4 single point, 5 runs (16 atoms): from 10 s (175 k-points, light settings) to 20 s (175 k-points, spin-polarised, light settings) on 4 vCPUs (AMD EPYC), summing to 73 s.", "r²SCAN+D4 relaxation, 2 runs (16 atoms): 7 s (175 k-points, 5 steps) and 11 s (324 k-points, 3 steps) on 16 vCPUs (AMD EPYC).", "r²SCAN+D4 single point with band energies (16 atoms, 175 k-points, bands at 78 k-points): 9 s on 16 vCPUs (AMD EPYC).", "Together these used 12 vCPU-minutes."]}}